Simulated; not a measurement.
{"formula": "BaYVO4", "space_group": "Pnma", "property": "relaxed structure and formation energy", "method": {"name": "r²SCAN+U (U = 1 eV on V)", "program": "dft", "known_error": "On oxides and halides with a U in our tests, it missed measured formation enthalpies by 0.03 eV per atom and volumes by 1% on average. Its competing phases and elements may have used any of our builds. Put on one zero, their energies agreed within 0.13 meV per atom in nine of ten, but about one magnetic run in fifty ended in another state."}, "notes": ["A learned potential took the relaxation's first steps, and DFT finished it. No distortion of lower symmetry was looked for, except any that an order of spins or orbitals brings, so the crystal may be unstable against one.", "The hull is built from a list of measured and predicted phases of these elements, in the same method. Most of those were relaxed by a learned potential and then loosely by DFT, which in a few left the potential's cell as it was.", "The energies of the metals with a U, and of O₂, F₂ and Cl₂, each have a shift that is fitted to measured formation enthalpies.", "A label such as Ba1 counts that element's sites, in the structure's order.", "The formation energy is relative to bcc Ba, hcp Y (ferromagnetic in r²SCAN, unlike the real metal; the moments lower that metal by about 40 meV per Y atom), V's fitted energy and O₂'s fitted energy.", "Our list of phases has no other structure of this formula, so none was compared.", "In our tests on oxides, the gap in r²SCAN with a U missed measured ones by 0.5 eV on average, and was about as often too wide as too narrow.", "r²SCAN+U can choose the wrong magnetic order, or give one to a crystal that really has none."], "caution": "Some of these results are doubtful; see the notes after them.", "structure": {"cell": {"a": 13.157, "b": 5.719, "c": 10.222}, "sites": [["Ba", "4c", 0.0884, 0.25, 0.1048], ["Ba", "4c", 0.2881, 0.25, 0.8308], ["Y", "4c", 0.0841, 0.25, 0.4881], ["Y", "4c", 0.3595, 0.25, 0.1932], ["V", "4c", 0.03, 0.25, 0.7856], ["V", "4c", 0.3098, 0.25, 0.4798], ["O", "4c", 0.2128, 0.25, 0.325], ["O", "4c", 0.4122, 0.25, 0.6178], ["O", "8d", 0.0031, 0.0086, 0.6421], ["O", "8d", 0.1098, 0.0014, 0.8715], ["O", "8d", 0.2164, 0.0123, 0.5636]], "relaxed_in": "r²SCAN+U (U = 1 eV on V)", "before_relaxation": {"source": "a guess, made by putting other elements into another crystal's structure, and relaxing or resizing it with learned potentials", "space_group": "Pnma", "cell": {"a": 13.232, "b": 5.729, "c": 10.309}, "sites": [["Ba", "4c", 0.0901, 0.25, 0.1013], ["Ba", "4c", 0.2833, 0.25, 0.8302], ["Y", "4c", 0.0872, 0.25, 0.4874], ["Y", "4c", 0.3605, 0.25, 0.1924], ["V", "4c", 0.0244, 0.25, 0.7847], ["V", "4c", 0.3124, 0.25, 0.4776], ["O", "4c", 0.2147, 0.25, 0.3251], ["O", "4c", 0.4138, 0.25, 0.6116], ["O", "8d", 0.0039, 0.009, 0.6402], ["O", "8d", 0.1078, 0.0021, 0.8701], ["O", "8d", 0.218, 0.0078, 0.5619]]}}, "values": {"formation_energy_eV_per_atom": -3.226, "energy_above_hull_meV_per_atom": 0, "band_gap_eV": 1.2, "gap_is_direct": false, "least_direct_gap_eV": 1.28, "density_g_per_cm3": 5.89, "volume_Å3_per_atom": 13.74, "magnetic_order": "antiferromagnetic", "kind_of_order_is_decided_in_this_method": true, "net_moment_μB_per_formula_unit": 0.0, "dimensions_of_bonding": 3, "is_polar": false, "nearest_neighbours_Å": {"V–O": 1.84, "Y–O": 2.24, "Ba–O": 2.72}, "neighbours": {"Ba1": "12 O at 2.78 to 3.25 Å [BaO₁₂ cuboctahedron]", "Ba2": "11 O at 2.72 to 3.19 Å", "Y1 and Y2": "7 O at 2.24 to 2.39 Å", "V1": "5 O (1 at 1.84, 2 at 1.97 and 2 at 2.04 Å) [VO₅ square pyramid]", "V2": "6 O at 1.95 to 2.10 Å [VO₆ octahedron, angles 84 to 96°]", "O1 and O5": "1 V at 2.02 to 2.03 Å, 2 Y at 2.24 to 2.38 Å and 3 Ba at 2.78 to 3.19 Å", "O2": "2 V at 1.84 and 1.95 Å (166° apart) and 4 Ba (1 at 2.72, 2 at 2.86 and 1 at 3.25 Å)", "O3": "1 V at 2.04 Å, 3 Y (1 at 2.30, 1 at 2.35 and 1 at 2.39 Å) and 2 Ba at 3.16 and 3.21 Å", "O4": "2 V at 1.97 and 2.10 Å (175° apart), 1 Y at 2.36 Å and 3 Ba (1 at 2.78, 1 at 2.79 and 1 at 2.99 Å)"}, "shortest_distances_of_other_pairs_Å": {"Y–V": 2.97, "Ba–V": 3.35, "Y–Y": 3.49, "Ba–Y": 3.65, "V–V": 3.76, "Ba–Ba": 3.84}, "lowest_mixture_of_other_formulas": [{"formula": "Ba3V2O8", "space_group": "R-3m", "share_of_atoms": 0.557, "formation_energy_eV_per_atom": -3.077, "structure_is_from": "the Materials Project"}, {"formula": "Y2O3", "space_group": "Ia-3", "share_of_atoms": 0.286, "formation_energy_eV_per_atom": -3.96, "structure_is_from": "the Materials Project"}, {"formula": "BaY2O4", "space_group": "Pnma", "share_of_atoms": 0.1, "formation_energy_eV_per_atom": -3.67, "structure_is_from": "the Materials Project"}, {"formula": "V", "share_of_atoms": 0.057}], "energy_above_that_mixture_meV_per_atom": -13}, "notes_on_the_results": {"notes": ["Through its 12 O, Ba1 shares faces with 5 Ba, 3 Y and 6 V, and corners with 5 Ba, 6 Y and 1 V. Through its 11 O, Ba2 shares faces with 3 Ba, 4 Y and 4 V, edges with 3 Y and 1 V, and corners with 9 Ba and 2 Y. Through its 7 O, Y1 shares faces with 3 Ba and 1 V, edges with 2 Ba, 5 Y and 1 V, and corners with 4 Ba, 1 Y and 2 V. Through its 7 O, Y2 shares faces with 4 Ba and 1 V, edges with 1 Ba, 3 Y and 2 V, and corners with 4 Ba, 1 Y and 2 V. Through its 5 O, V1 shares faces with 4 Ba, edges with 1 Ba and 3 Y, and corners with 2 Y and 3 V (V–O–V 166 to 175°). Through its 6 O, V2 shares faces with 6 Ba and 2 Y, and corners with 1 Ba, 2 Y and 3 V (V–O–V 166 to 175°).", "The relaxed crystal is itself among the listed phases, one built by analogy with a form of BaYFeO₄.", "The lowest calculated mixture of competing phases rests on the fitted energy of V, with which that metal's compounds are usually off by 0.1 eV for each of its atoms, and seldom by over 0.3. Alloys and other metal-rich compounds of V are left out in r²SCAN+U, and one of them might lower the mixture.", "Occupations of the d shells' natural orbitals, out of 1 for each spin, with U = 1 eV on V: V1, majority 0.98, 0.91, 0.25, 0.24, 0.23 and minority 0.22, 0.20, 0.14, 0.12, 0.09; V2, majority 0.97, 0.94, 0.26, 0.25, 0.23 and minority 0.22, 0.21, 0.11, 0.09, 0.08.", "The electrons with a U may settle in several states, and this is the lowest that a search found in this cell.", "The band gap is indirect, from the zone-boundary point k = (0, 0.5, 0) to Γ. The least direct gap lies at the zone-boundary point k = (0, 0.5, 0). Here k is in the reciprocal axes of the conventional cell."]}, "run_times": {"relaxation_and_ground_state": ["The learned potential PET-OMat, first guess at the structure, which DFT may not use (56 atoms): 9 s on 4 vCPUs (AMD EPYC).", "r²SCAN+U single point, 57 runs (spin-polarised): from 20 s to 2.8 min (both of those: 56 atoms, 16 k-points, light settings) on 16 vCPUs, summing to 48 min.", "r²SCAN+U single point (56 atoms, 16 k-points, light settings): 31 s on 4 vCPUs (Intel Xeon).", "r²SCAN+U search for the lowest filling of the orbitals (56 atoms, 4 k-points, spin-polarised, light settings): 28 min on 16 vCPUs (Intel Xeon).", "r²SCAN+U search for the lowest filling of the orbitals (56 atoms, 4 k-points, spin-polarised, light settings): 1.8 min on 4 vCPUs (Intel Xeon).", "r²SCAN+U relaxation, 4 runs (56 atoms, spin-polarised): from 95 s to 2.9 min (both of those: 16 k-points, 9 steps) on 16 vCPUs (Intel Xeon), summing to 8.6 min.", "r²SCAN+U single point with band energies, 2 runs (56 atoms, 60 k-points, spin-polarised): 3.1 min (bands at 37 k-points) and 4.2 min (bands at 8 k-points) on 16 vCPUs (Intel Xeon).", "Together these used 25 vCPU-hours."]}}